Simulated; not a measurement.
{"formula": "Rb2PbTh2Te6", "space_group": "C2/m", "property": "relaxed structure and formation energy", "method": {"name": "r²SCAN+rVV10", "program": "our DFT code"}, "notes": ["A learned potential took the relaxation's first steps, and DFT finished it. No distortion of lower symmetry was looked for, except any that an order of spins or orbitals brings, so the crystal may be unstable against one.", "The values with spin–orbit coupling rest on a further run, with no atom moved. All the others leave it out. In our tests on ThN and ThTe, the coupling raised the formation energy by 0.01 eV per atom in our DFT code, but by 0.06 and 0.03 in VASP.", "The hull is built from a list of measured and predicted phases of these elements, in the same method. Most of those were relaxed by a learned potential and then loosely by DFT, which in a few left the potential's cell as it was.", "In our tests the cohesive energies of Th to Cm missed by up to 1 eV per atom.", "Without spin–orbit coupling, which lowers free atoms of Tl, Pb, Bi and Po, the cohesive energy is too high.", "A label such as Te1 counts that element's sites, in the structure's order.", "The formation energy is relative to bcc Rb, fcc Pb, fcc Th and trigonal Te.", "Our list of phases has no other structure of this formula, so none was compared.", "Thorium has no stable isotope, so this crystal is radioactive.", "The gap in r²SCAN+rVV10 is typically 20 to 30% too narrow, by our tests.", "With spin–orbit coupling a gap in r²SCAN+rVV10 is usually too narrow, so it needn't be nearer the real one than the gap without."], "structure": {"cell": {"a": 7.936, "b": 13.784, "c": 8.891, "beta": 106.56}, "sites": [["Rb", "4g", 0, 0.1609, 0], ["Pb", "2c", 0, 0, 0.5], ["Th", "4h", 0, 0.3333, 0.5], ["Te", "4i", 0.2829, 0, 0.2924], ["Te", "8j", 0.2394, 0.1726, 0.7065]], "relaxed_in": "r²SCAN+rVV10", "before_relaxation": {"source": "a calculated one from the Alexandria database", "space_group": "C2/m", "cell": {"a": 7.982, "b": 13.925, "c": 9.09, "beta": 106.37}, "sites": [["Rb", "4g", 0, 0.1617, 0], ["Pb", "2c", 0, 0, 0.5], ["Th", "4h", 0, 0.3335, 0.5], ["Te", "4i", 0.2848, 0, 0.2972], ["Te", "8j", 0.2383, 0.174, 0.7015]]}}, "values": {"formation_energy_eV_per_atom": -1.272, "energy_above_hull_meV_per_atom": 5, "cohesive_energy_eV_per_atom": 4.23, "band_gap_eV": 2.18, "gap_is_direct": false, "least_direct_gap_eV": 2.35, "density_g_per_cm3": 5.73, "volume_Å3_per_atom": 42.37, "magnetic_order": "none", "formation_energy_with_spin_orbit_eV_per_atom": -1.252, "band_gap_with_spin_orbit_eV": 2.07, "least_direct_gap_with_spin_orbit_eV": 2.18, "dimensions_of_bonding": 3, "is_polar": false, "nearest_neighbours_Å": {"Th–Te": 3.13, "Pb–Te": 3.26, "Rb–Te": 3.64}, "neighbours": {"Rb": "6 Te (4 at 3.64 and 2 at 3.66 Å) [RbTe₆ octahedron, angles 76 to 105°]", "Pb": "6 Te (4 at 3.26 and 2 at 3.29 Å) [PbTe₆ octahedron, angles 86 to 94°]", "Th": "6 Te (2 at 3.13, 2 at 3.14 and 2 at 3.15 Å) [ThTe₆ octahedron, angles 86 to 92°]", "Te1": "2 Th at 3.14 Å, 1 Pb at 3.29 Å and 2 Rb at 3.66 Å", "Te2": "2 Th at 3.13 and 3.15 Å, 1 Pb at 3.26 Å and 2 Rb at 3.64 Å"}, "lowest_mixture_of_other_formulas": [{"formula": "Rb2Th2Te5", "space_group": "Cmce", "share_of_atoms": 0.818, "formation_energy_eV_per_atom": -1.452, "structure_is_from": "Alexandria"}, {"formula": "PbTe", "space_group": "Fm-3m", "share_of_atoms": 0.182, "formation_energy_eV_per_atom": -0.489, "structure_is_from": "the Materials Project"}], "energy_above_that_mixture_meV_per_atom": 5}, "notes_on_the_results": {"notes": ["Through its 6 Te, Pb shares edges with 6 Th. Through its 6 Te, Th shares edges with 3 Pb and 3 Th. That count leaves out Rb.", "No moments survive from a start with parallel spins.", "The band gap is indirect, from a point near k = (0, 0.4, 0) to the zone-boundary point k = (0, 1, 0). At their nearest, the two edges' k-points lie 0.27 Å⁻¹ apart. The least direct gap lies at a point near k = (0, 0.52, 0). Here k is in the reciprocal axes of the conventional cell."], "on_the_method": {"known_error": "On compounds with a large volume per atom in our tests, it missed measured formation enthalpies by 0.06 eV per atom and volumes by 1.7% on average. Its competing phases and elements may have used any of our builds. Put on one zero, their energies agreed within 0.13 meV per atom in nine of ten, but about one magnetic run in fifty ended in another state."}}, "run_times": {"relaxation_and_ground_state": ["The learned potential PET-MAD, first guess at the structure, which DFT may not use (11 atoms): 14 s on 4 vCPUs (AMD EPYC).", "Our DFT code, r²SCAN+rVV10 single point, 2 runs (11 atoms): 13 s (18 k-points) and 18 s (3×3×3 k-mesh, spin-polarised) on 4 vCPUs.", "Our DFT code, r²SCAN+rVV10 relaxation, 2 runs (11 atoms): 12 s (100 k-points, 2 steps) and 21 s (3×3×3 k-mesh, 6 steps) on 16 vCPUs.", "Our DFT code, r²SCAN+rVV10 single point with band energies, 2 runs (11 atoms, 3×3×3 k-mesh): 10 s (bands at 62 k-points) and 12 s (bands at 66 k-points) on 16 vCPUs (Intel Xeon).", "Our DFT code, r²SCAN+rVV10+SOC single point with band energies, 2 runs (11 atoms, 18 k-points): 17 s (with a search for the band edges over many further k-points) and 21 s (bands at 13 k-points) on 16 vCPUs.", "Together these used 28 vCPU-minutes."]}}